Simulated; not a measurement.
{"material": "amorphous SiO₂/largely crystalline HfO₂ with an oxide layer of 50% Al and 50% Ca, at 3.6×10¹⁴ cations/cm²", "family": "thinner and thicker dipole layers between amorphous silica and largely crystalline hafnia", "design": {"dopant": "Al", "codopant": "Ca", "share": 50, "cations": 4}, "added_cations_1e14_per_cm2": {"Al": 1.81, "Ca": 1.81}, "method": "Learned potentials made this structure. NEP89 quenched the two films, and PET-MAD relaxed them, and then, with every mass set to 25 u, melted the middle of the stack at 5000 K, held it at 3200 K for 4.5 ps, cooled it to 1400 K in 9 ps and then to 100 K, and relaxed it. r²SCAN at 500 eV (PAW, Γ point, dipole correction) then relaxed it for up to 12 steps, towards 0.12 eV/Å. Atoms tagged 0 stayed where the potentials put them, and those tagged 2 moved as one body. The undoped stacks' and crystalline oxides' values were calculated beforehand in the DFT code, with the same PAW files. A threshold shift is the vacuum step of a blank, which is the same stack with a layer of HfO₂, less this stack's. The blank's layer has as many cations as this one. What HSE06 adds to the blank is taken from a blank with eight. No cell was tested for whether bonds still join the silica to the hafnia.", "check_against_measurements": "At this dose the method failed its check. With La, Al and Y, mean shifts from the blank were 0.165 V off, where predicting no shift gives 0.166, though the three came out in the measured order. From the stack with no layer, which wasn't the check's zero, they were 0.05 V off. The measured values were interpolated or scaled from other doses, and the other elements and quantities are unchecked at this one. Measured with Al alone, in other stacks: +40 mV for each 10¹⁴/cm² (Suarez-Segovia et al., IEEE Electron Device Letters), and +0.12 V for 0.56 nm of its oxide (Zheng et al., IEEE Transactions on Electron Devices, 2022). No measured shift was compared for Ca.", "limits": "There is no silicon channel, gate metal or fixed charge, and the layer was put at the interface by hand. The potentials have no explicit long-range electrostatics. PET-MAD's energies favour large dipoles more than r²SCAN's do, so it probably exaggerates differences between layers. The slab's free faces can set its gap. The melt's height is fixed by an assumed volume for each oxide, which the added thickness mostly repeats.", "note": "This is one small glass. Its step scatters from glass to glass by 0.6 to 1.2 V, depending on the layer, so only the mean of many is a prediction. A state's shares are as the DFT code divides it among the atoms, and another division would give other shares.", "zero_of_the_shifts": "The blank only adds HfO₂ to HfO₂, which should shift nothing, yet its vacuum step lies 0.21 ± 0.05 V from that of the stack with no layer, for an unknown cause. So the zero of these shifts is unsure by about that much, and those from the blank were mostly more negative than the measured ones.", "threshold_shift_of_all_cells_V": {"mean": -0.305, "standard_error": 0.076, "cells": 128, "mean_from_the_stack_with_no_layer": -0.091}, "r2SCAN": {"vacuum_step_hafnia_less_silica_eV": -1.585, "slab_gap_eV": 4.236, "highest_filled_state_shares": {"O": 0.94, "Si": 0.04, "Hf": 0.0, "Al": 0.0, "Ca": 0.02}, "lowest_empty_state_shares": {"O": 0.4, "Si": 0.0, "Hf": 0.6, "Al": 0.0, "Ca": 0.0}, "threshold_shift_V": -0.257, "largest_force_left_eV_per_angstrom": 0.093, "dopants": {"Al": {"effective_coordination_number": 4.03, "oxygen_bond_angstrom": 1.81, "share_of_its_oxygens_on_Si": 0.67, "share_of_its_oxygens_on_Hf": 0.44}, "Ca": {"effective_coordination_number": 3.91, "oxygen_bond_angstrom": 2.298, "share_of_its_oxygens_on_Si": 0.44, "share_of_its_oxygens_on_Hf": 0.67}}, "Si_O_Si_bridges": 44, "oxygens_on_one_Si": 8, "O_O_bonds": 0}, "structure_from_the_learned_potentials": {"cell_angstrom": [10.5, 10.5, 27.0], "elements": "O Si O Si O O O Si Si Si Si O O O O O O O Si O O O O O O O O Si Si O O O Si Si Si Si O O O O O Si O Si Si O O Si O O O Si Si Si O O Si O O O O O O O O O O Si Si O O Si O O O Hf Hf O O O O Hf Hf O O Hf O O O Hf Hf O Hf O O O O O O Hf Hf Hf O Hf Hf O O O O O O O O O Hf Hf Hf O O O O Hf Hf O O O Hf O O Hf O Hf Hf O Hf O O O O Hf O O O O O O O Al Ca Al O Ca O", "tags": "000111001000100001110011001000101100001100001110000111111100111110111110122111221122221221111121112222111211111111122221222222111121212122122222111111111", "positions_angstrom": [[5.39, 8.342, 5.668], [2.246, 3.444, 5.752], [2.34, 6.485, 7.736], [0.991, 4.209, 12.712], [8.902, 5.527, 10.302], [6.346, 9.784, 13.07], [1.194, 2.421, 5.035], [0.856, 8.887, 6.251], [8.96, 4.203, 9.323], [4.861, 2.137, 6.367], [2.404, 6.354, 6.107], [0.125, 1.775, 7.36], [9.525, 9.729, 10.245], [1.341, 10.381, 5.813], [5.27, 7.155, 7.984], [6.27, 3.005, 6.379], [5.158, 4.375, 8.227], [10.427, 5.386, 12.237], [1.405, 1.571, 11.332], [4.03, 6.163, 10.7], [3.773, 2.955, 5.46], [7.704, 4.504, 8.262], [7.518, 0.711, 14.566], [2.405, 4.71, 12.156], [3.962, 6.274, 5.738], [1.108, 8.76, 7.848], [2.548, 8.126, 9.858], [6.443, 4.4, 7.232], [5.823, 9.786, 6.282], [7.312, 9.922, 5.693], [7.274, 0.413, 9.933], [1.628, 7.661, 5.512], [3.798, 4.721, 11.342], [7.256, 1.908, 10.51], [0.986, 2.712, 8.34], [5.941, 8.342, 8.84], [6.418, 5.698, 6.239], [5.719, 9.681, 7.911], [9.224, 9.714, 13.03], [10.217, 7.811, 11.7], [4.353, 1.982, 7.918], [0.433, 1.247, 5.856], [5.031, 0.62, 5.808], [8.786, 10.09, 6.246], [10.104, 9.477, 11.73], [5.138, 8.459, 10.221], [3.565, 8.222, 12.371], [1.553, 7.498, 8.75], [9.752, 8.802, 5.983], [9.444, 0.815, 5.394], [1.853, 4.984, 5.417], [3.468, 1.798, 13.691], [10.17, 6.384, 10.928], [3.792, 7.774, 10.875], [0.844, 0.076, 11.713], [0.545, 2.798, 12.003], [6.588, 0.861, 13.245], [5.89, 2.558, 10.01], [0.121, 3.906, 8.987], [8.699, 10.322, 7.861], [7.534, 8.347, 9.169], [3.59, 3.631, 10.123], [5.013, 4.354, 12.333], [0.495, 6.602, 9.56], [1.484, 1.838, 9.695], [2.088, 3.343, 7.351], [2.837, 1.704, 12.196], [8.256, 9.809, 9.301], [4.69, 3.09, 9.08], [8.513, 2.829, 10.076], [7.292, 1.78, 12.127], [5.295, 6.881, 6.382], [5.976, 9.28, 16.233], [7.758, 0.537, 21.961], [7.43, 9.287, 20.148], [4.573, 5.714, 17.78], [7.374, 0.642, 16.64], [0.761, 7.56, 18.351], [10.198, 0.542, 21.91], [4.901, 9.293, 19.952], [3.503, 7.471, 18.188], [1.881, 4.223, 16.131], [1.067, 4.036, 20.437], [2.507, 4.035, 21.963], [4.948, 7.541, 21.91], [8.903, 5.787, 21.537], [8.573, 2.365, 16.369], [7.758, 4.036, 21.965], [2.18, 2.286, 20.149], [10.033, 2.333, 17.8], [7.282, 7.514, 16.502], [3.289, 9.029, 16.214], [7.277, 4.012, 16.6], [6.048, 0.48, 18.3], [2.508, 0.536, 21.963], [6.825, 4.095, 14.537], [8.509, 9.403, 16.098], [0.82, 0.48, 18.253], [7.43, 2.288, 20.15], [3.652, 5.786, 21.538], [3.653, 9.285, 21.537], [6.317, 4.038, 20.438], [0.813, 4.09, 18.115], [9.848, 5.757, 17.825], [9.87, 9.306, 17.805], [2.18, 9.287, 20.148], [1.122, 2.209, 16.343], [6.037, 7.62, 18.273], [5.172, 1.719, 13.511], [0.697, 5.937, 16.312], [3.515, 3.819, 17.495], [5.991, 4.042, 18.303], [8.819, 0.551, 18.076], [8.502, 5.681, 16.172], [4.723, 2.276, 17.905], [1.066, 0.537, 20.437], [8.904, 2.287, 21.538], [10.198, 4.042, 21.907], [10.152, 2.294, 19.953], [8.76, 7.555, 17.926], [7.758, 7.536, 21.962], [1.067, 7.537, 20.435], [8.903, 9.286, 21.537], [2.507, 7.535, 21.961], [10.151, 9.296, 19.951], [10.151, 5.796, 19.952], [4.704, 9.219, 17.802], [0.771, 9.201, 16.312], [5.978, 2.26, 16.384], [2.036, 7.497, 16.787], [2.18, 5.785, 20.148], [1.995, 0.336, 16.458], [6.317, 7.537, 20.437], [2.959, 0.61, 14.623], [6.316, 0.536, 20.436], [8.769, 4.058, 18.132], [7.43, 5.786, 20.151], [10.198, 7.542, 21.908], [3.188, 5.898, 16.174], [3.652, 2.286, 21.539], [4.902, 2.292, 19.954], [4.948, 4.041, 21.91], [4.948, 0.538, 21.909], [4.901, 5.795, 19.953], [3.549, 0.625, 17.689], [5.986, 5.851, 16.424], [7.547, 7.643, 14.449], [5.303, 3.636, 13.862], [8.434, 5.64, 13.9], [7.951, 9.359, 14.16], [3.597, 3.238, 14.496], [4.439, 9.027, 14.122], [0.944, 4.154, 14.312]]}, "structure_after_r2SCAN": {"cell_angstrom": [10.5, 10.5, 27.0], "elements": "O Si O Si O O O Si Si Si Si O O O O O O O Si O O O O O O O O Si Si O O O Si Si Si Si O O O O O Si O Si Si O O Si O O O Si Si Si O O Si O O O O O O O O O O Si Si O O Si O O O Hf Hf O O O O Hf Hf O O Hf O O O Hf Hf O Hf O O O O O O Hf Hf Hf O Hf Hf O O O O O O O O O Hf Hf Hf O O O O Hf Hf O O O Hf O O Hf O Hf Hf O Hf O O O O Hf O O O O O O O Al Ca Al O Ca O", "tags": "000111001000100001110011001000101100001100001110000111111100111110111110122111221122221221111121112222111211111111122221222222111121212122122222111111111", "positions_angstrom": [[5.39, 8.342, 5.668], [2.246, 3.444, 5.752], [2.34, 6.485, 7.736], [0.97, 4.12, 12.592], [8.878, 5.519, 10.279], [6.341, 9.715, 12.838], [1.194, 2.421, 5.035], [0.856, 8.887, 6.251], [8.963, 4.195, 9.299], [4.861, 2.137, 6.367], [2.404, 6.354, 6.107], [0.125, 1.775, 7.36], [9.555, 9.644, 10.195], [1.341, 10.381, 5.813], [5.27, 7.155, 7.984], [6.27, 3.005, 6.379], [5.158, 4.375, 8.227], [10.407, 5.309, 12.167], [1.4, 1.496, 11.24], [3.999, 6.118, 10.567], [3.773, 2.955, 5.46], [7.704, 4.504, 8.262], [7.453, 0.586, 14.411], [2.366, 4.691, 12.06], [3.962, 6.274, 5.738], [1.108, 8.76, 7.848], [2.53, 8.136, 9.856], [6.443, 4.4, 7.232], [5.823, 9.786, 6.282], [7.312, 9.922, 5.693], [7.296, 0.383, 9.92], [1.628, 7.661, 5.512], [3.762, 4.698, 11.255], [7.278, 1.892, 10.451], [0.986, 2.712, 8.34], [5.941, 8.342, 8.84], [6.418, 5.698, 6.239], [5.719, 9.681, 7.911], [9.225, 9.671, 12.954], [10.236, 7.747, 11.69], [4.353, 1.982, 7.918], [0.433, 1.247, 5.856], [5.031, 0.62, 5.808], [8.786, 10.09, 6.246], [10.129, 9.411, 11.681], [5.124, 8.439, 10.216], [3.522, 8.055, 12.342], [1.553, 7.498, 8.75], [9.752, 8.802, 5.983], [9.444, 0.815, 5.394], [1.853, 4.984, 5.417], [3.47, 1.708, 13.538], [10.174, 6.343, 10.888], [3.78, 7.716, 10.826], [0.865, 0.007, 11.656], [0.526, 2.724, 11.872], [6.574, 0.782, 13.073], [5.905, 2.546, 9.983], [0.121, 3.906, 8.987], [8.699, 10.322, 7.861], [7.531, 8.324, 9.157], [3.558, 3.58, 10.072], [4.98, 4.35, 12.239], [0.477, 6.588, 9.519], [1.489, 1.777, 9.623], [2.088, 3.343, 7.351], [2.838, 1.647, 12.054], [8.268, 9.775, 9.285], [4.698, 3.079, 9.064], [8.535, 2.805, 10.021], [7.338, 1.77, 12.064], [5.295, 6.881, 6.382], [5.92, 9.15, 16.008], [7.694, 0.392, 21.716], [7.365, 9.142, 19.903], [4.529, 5.584, 17.542], [7.327, 0.508, 16.456], [0.706, 7.42, 18.103], [10.134, 0.397, 21.665], [4.837, 9.148, 19.707], [3.441, 7.338, 17.95], [1.845, 4.085, 15.959], [1.003, 3.892, 20.192], [2.442, 3.891, 21.718], [4.884, 7.396, 21.665], [8.839, 5.642, 21.292], [8.531, 2.213, 16.155], [7.693, 3.892, 21.72], [2.116, 2.142, 19.904], [9.995, 2.181, 17.563], [7.23, 7.363, 16.284], [3.238, 8.901, 15.991], [7.251, 3.869, 16.383], [5.984, 0.342, 18.07], [2.443, 0.391, 21.718], [6.834, 3.958, 14.333], [8.451, 9.26, 15.891], [0.772, 0.321, 18.015], [7.366, 2.143, 19.905], [3.588, 5.641, 21.293], [3.589, 9.14, 21.292], [6.253, 3.893, 20.193], [0.766, 3.952, 17.896], [9.803, 5.633, 17.584], [9.825, 9.159, 17.565], [2.115, 9.142, 19.903], [1.081, 2.059, 16.138], [5.972, 7.47, 18.023], [5.158, 1.642, 13.315], [0.652, 5.796, 16.084], [3.469, 3.686, 17.304], [5.947, 3.904, 18.065], [8.775, 0.404, 17.867], [8.448, 5.57, 15.937], [4.667, 2.14, 17.668], [1.002, 0.392, 20.192], [8.839, 2.142, 21.293], [10.134, 3.897, 21.662], [10.088, 2.149, 19.708], [8.699, 7.416, 17.706], [7.694, 7.392, 21.717], [1.003, 7.392, 20.19], [8.839, 9.142, 21.292], [2.443, 7.39, 21.716], [10.087, 9.151, 19.706], [10.087, 5.651, 19.706], [4.636, 9.086, 17.568], [0.714, 9.06, 16.064], [5.934, 2.129, 16.156], [1.989, 7.355, 16.536], [2.116, 5.641, 19.903], [1.938, 0.189, 16.224], [6.253, 7.392, 20.192], [2.974, 0.5, 14.442], [6.252, 0.391, 20.191], [8.732, 3.927, 17.886], [7.366, 5.641, 19.906], [10.134, 7.397, 21.663], [3.149, 5.753, 15.956], [3.588, 2.141, 21.294], [4.838, 2.148, 19.709], [4.883, 3.896, 21.665], [4.884, 0.394, 21.664], [4.837, 5.651, 19.708], [3.495, 0.493, 17.45], [5.928, 5.707, 16.173], [7.468, 7.537, 14.226], [5.283, 3.543, 13.712], [8.336, 5.543, 13.656], [7.903, 9.254, 13.996], [3.59, 3.133, 14.358], [4.46, 8.964, 13.987], [0.912, 3.981, 14.172]]}, "run_times": ["melt and quench of 2 cells with the learned potential PET-MAD, 64 runs (153 atoms): 3,004 to 7,152 s each on 4 vCPUs (AMD EPYC).", "r²SCAN relaxation, 128 runs (153 atoms): 80 to 699 s each on 16 vCPUs (AMD EPYC, Intel Xeon).", "HSE06 single point, 4 runs (153 atoms): 375 to 753 s each on 16 vCPUs (AMD EPYC, Intel Xeon)."]}